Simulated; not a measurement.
{"formula": "LaBiIn2Se4", "space_group": "P2/m", "property": "relaxed structure and formation energy", "method": {"name": "r²SCAN+rVV10", "program": "dft"}, "notes": ["A learned potential took the relaxation's first steps, and DFT finished it. No distortion of lower symmetry was looked for, except any that an order of spins or orbitals brings, so the crystal may be unstable against one.", "The values with spin–orbit coupling rest on a further run, with no atom moved. All the others leave it out. In our tests on four compounds of Pb, formation energies lay 0.12 eV per atom below measured enthalpies on average without the coupling, and 0.03 below with it. The states at the Fermi level that it has with the coupling are averaged over about 0.1 eV.", "The hull is built from a list of measured and predicted phases of these elements, in the same method. Most of those were relaxed by a learned potential and then loosely by DFT, which in a few left the potential's cell as it was.", "Without spin–orbit coupling, which lowers free atoms of Tl, Pb, Bi and Po, the cohesive energy is too high.", "A label such as In1 counts that element's sites, in the structure's order.", "Our list of phases has no other structure of this formula, so none was compared.", "Without spin–orbit coupling, the gap in r²SCAN+rVV10 of a compound of Pb, Bi or Po can be far wider than the real one, as it is in PbTe and Bi₂Te₃."], "caution": "Some of these results are doubtful; see the notes after them.", "structure": {"cell": {"a": 7.438, "b": 4.297, "c": 7.887, "beta": 108.42}, "sites": [["La", "1a", 0, 0, 0], ["Bi", "1e", 0.5, 0.5, 0], ["In", "1f", 0, 0.5, 0.5], ["In", "1g", 0.5, 0, 0.5], ["Se", "2m", 0.2605, 0, 0.7754], ["Se", "2n", 0.2429, 0.5, 0.2232]], "relaxed_in": "r²SCAN+rVV10", "before_relaxation": {"source": "a calculated one from the Alexandria database", "space_group": "P2/m", "cell": {"a": 7.518, "b": 4.351, "c": 7.981, "beta": 108.5}, "sites": [["La", "1a", 0, 0, 0], ["Bi", "1e", 0.5, 0.5, 0], ["In", "1f", 0, 0.5, 0.5], ["In", "1g", 0.5, 0, 0.5], ["Se", "2m", 0.2608, 0, 0.7781], ["Se", "2n", 0.2411, 0.5, 0.2197]]}}, "values": {"formation_energy_eV_per_atom": -0.965, "energy_above_hull_meV_per_atom": 158, "cohesive_energy_eV_per_atom": 3.82, "band_gap_eV": 0.08, "gap_is_direct": false, "least_direct_gap_eV": 0.57, "density_g_per_cm3": 6.2, "volume_Å3_per_atom": 29.9, "magnetic_order": "none", "formation_energy_with_spin_orbit_eV_per_atom": -0.931, "band_gap_with_spin_orbit_eV": 0.0, "states_at_fermi_level_with_spin_orbit_per_eV_per_atom": 0.02, "dimensions_of_bonding": 3, "is_polar": false, "nearest_neighbours_Å": {"Bi–Se": 2.98, "La–Se": 2.99, "In–Se": 3.22}, "neighbours": {"La": "6 Se (4 at 2.99 and 2 at 3.01 Å) [LaSe₆ octahedron]", "Bi": "6 Se (2 at 2.98 and 4 at 2.99 Å) [BiSe₆ octahedron]", "In1": "6 Se (4 at 3.23 and 2 at 3.24 Å) [InSe₆ octahedron, angles 83 to 97°]", "In2": "6 Se (2 at 3.22 and 4 at 3.23 Å) [InSe₆ octahedron, angles 83 to 97°]", "Se1": "2 Bi at 2.99 Å, 1 La at 3.01 Å and 3 In (1 at 3.22 and 2 at 3.23 Å)", "Se2": "1 Bi at 2.98 Å, 2 La at 2.99 Å and 3 In (2 at 3.23 and 1 at 3.24 Å)"}, "lowest_mixture_of_other_formulas": [{"formula": "La3InSe6", "space_group": "Pnnm", "share_of_atoms": 0.417, "formation_energy_eV_per_atom": -1.953, "structure_is_by_analogy": true}, {"formula": "BiInSe", "space_group": "Pnma", "share_of_atoms": 0.312, "formation_energy_eV_per_atom": -0.452, "structure_is_by_analogy": true}, {"formula": "BiIn2Se4", "space_group": "P4/nnc", "share_of_atoms": 0.146, "formation_energy_eV_per_atom": -0.594, "structure_is_by_analogy": true}, {"formula": "InSe", "space_group": "R3m", "share_of_atoms": 0.125, "formation_energy_eV_per_atom": -0.654, "structure_is_from": "the Materials Project"}], "energy_above_that_mixture_meV_per_atom": 158}, "notes_on_the_results": {"notes": ["With a gap as narrow as this crystal's, r²SCAN+rVV10 can put the wrong valley lowest, as it does in Ge.", "Through its 6 Se, La shares edges with 2 La, 4 Bi and 6 In, and corners with 6 In. Through its 6 Se, Bi shares edges with 4 La, 2 Bi and 6 In, and corners with 6 In. Through its 6 Se, In1 shares edges with 4 La, 2 Bi and 6 In, and corners with 6 Bi. Through its 6 Se, In2 shares edges with 2 La, 4 Bi and 6 In, and corners with 6 La.", "The formation energy is relative to double hcp La, rhombohedral Bi, fcc In and trigonal Se.", "No lower state came from starting with parallel spins.", "The band gap is indirect, from the zone-boundary point k = (0, 0, 0.5) to Γ. The least direct gap lies at Γ. Here k is in the reciprocal axes of the conventional cell.", "With spin–orbit coupling it has no gap, as the valence and conduction bands overlap by at least 0.39 eV."], "on_the_method": {"known_error": "On compounds with a large volume per atom in our tests, it missed measured formation enthalpies by 0.06 eV per atom and volumes by 1.7% on average. Its competing phases and elements may have used any of our builds. Put on one zero, their energies agreed within 0.13 meV per atom in nine of ten, but about one magnetic run in fifty ended in another state."}}, "run_times": {"relaxation_and_ground_state": ["The learned potential PET-MAD, first guess at the structure, which DFT may not use (8 atoms): 13 s on 4 vCPUs (AMD EPYC).", "r²SCAN+rVV10 single point, 3 runs (8 atoms): from 11 s (36 k-points, spin-polarised) to 17 s (54 k-points) on 4 vCPUs (AMD EPYC), summing to 41 s.", "r²SCAN+rVV10 single point, 3 runs (8 atoms): from 7 s (140 k-points, spin-polarised, light settings) to 10 s (256 k-points) on 16 vCPUs (AMD EPYC), summing to 25 s.", "r²SCAN+rVV10 relaxation, 2 runs (8 atoms): 17 s (168 k-points, 7 steps) and 20 s (384 k-points, 5 steps) on 16 vCPUs (AMD EPYC).", "r²SCAN+rVV10 single point with band energies (8 atoms, 100 k-points, bands at 145 k-points): 9 s on 16 vCPUs (AMD EPYC).", "r²SCAN+rVV10 single point with band energies (8 atoms, 100 k-points, bands at 30 k-points): 18 s on 4 vCPUs (AMD EPYC).", "r²SCAN+rVV10+SOC single point with band energies (8 atoms, 54 k-points, bands at 12 k-points): 11 s on 16 vCPUs (AMD EPYC).", "r²SCAN+rVV10+SOC single point with density of states (8 atoms, 80 k-points, 640-point k-mesh for the density of states): 36 s on 16 vCPUs (AMD EPYC).", "Together these used 36 vCPU-minutes."]}}